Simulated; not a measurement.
{"formula": "Ba2AgOsO6", "space_group": "I4/m", "property": "band gap", "method": {"name": "HSE06, without phonons or spin–orbit coupling", "program": "dft", "known_error": "In our one test on a magnet of a 4d or 5d metal HSE06's gap was about 2 eV wider than the measured one, and in 44 magnetic insulators of 3d metals it missed by 0.7 eV on average."}, "notes": ["Whether the gap is direct is judged in the zone of the magnetic cell, which is twice as large as the crystal's primitive cell and folds its bands.", "Spin–orbit coupling, which is left out, may change this gap.", "An atomic sphere holds only a third to three quarters of a 4d or 5d ion's spin.", "The remaining notes are on the crystal's structure and ground state.", "The magnetic orders were compared without spin–orbit coupling, which is strong on Os, and can change which is lowest.", "r²SCAN can choose the wrong magnetic order, or give one to a crystal that really has none."], "caution": "Some of these results are doubtful; see the notes after them.", "values": {"band_gap_eV": 1.22, "gap_type": "indirect, but nearly direct", "least_direct_gap_eV": 1.24, "band_gap_with_spin_orbit_eV": null, "sizes_of_the_largest_moments_within_atomic_spheres_μB": {"Os": 0.42}}, "structure": {"cell": {"a": 5.834, "c": 8.732}, "sites": [["Ag", "2a", 0, 0, 0], ["Ba", "4d", 0, 0.5, 0.25], ["Os", "2b", 0, 0, 0.5], ["O", "4e", 0, 0, 0.2805], ["O", "8h", 0.2251, 0.3325, 0]], "relaxed_in": "r²SCAN", "starting_structure": "a calculated one, made by putting other elements into a structure from the Materials Project or the Crystallography Open Database and relaxing it with the learned potential PET-OMat"}, "ground_state": {"method": "r²SCAN", "program": "dft", "energy_above_hull_meV_per_atom": 40, "band_gap_eV": 0.15, "band_gap_with_spin_orbit_eV": 0.13, "magnetic_order": "antiferromagnetic"}, "notes_on_the_results": {"notes": ["HSE06 can hold up moments and open a false gap in a compound of a 4d or 5d metal that is really a metal, as many ruthenates and molybdates are.", "HSE06 with spin–orbit coupling isn't set up here for magnets. The change that the coupling makes in r²SCAN would leave a gap of 1.20 eV, but what it does to this partly filled shell there needn't hold in HSE06.", "The remaining notes are on the crystal's structure and ground state.", "In its magnetic order, a distortion strains the crystal by up to 1.0% and shifts atoms by up to 0.02 Å, which is averaged out in the structure that is given."]}, "run_times": {"this_property": ["HSE06 single point with band energies, 2 runs (20 atoms, 30 k-points, bands at 5 k-points, spin-polarised): 36 to 83 s each on 16 vCPUs (AMD EPYC)."]}}